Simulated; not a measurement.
{"formula": "FeS2", "space_group": "Pa-3", "property": "relaxed structure and ground state", "method": {"name": "AM05", "program": "VASP 6.6.1", "in_general": "The crystal is relaxed with density functional theory in VASP, a plane-wave PAW code, using AM05, a GGA functional, with spin. DFT starts from a learned potential's guess (PET-MAD or PET-OMat) where that lies near the starting structure, and from the starting structure too where the guess goes far. A few collinear magnetic orders are tried wherever a moment survives, and the relaxation keeps the starting symmetry unless such an order lowers it. All this is at 0 K, for perfectly ordered crystals, without zero-point energy, spin–orbit coupling, a Hubbard U or long-range dispersion forces. VASP gives the energies, forces and stresses, and our own optimiser moves the atoms and the cell, with the stress corrected for the finite cutoff."}, "structure": {"cell": {"a": 5.314}, "sites": [["Fe", "4a", 0, 0, 0], ["S", "8c", 0.3818, 0.3818, 0.3818]], "relaxed_in": "AM05", "starting_structure": "a measured one from the Crystallography Open Database", "before_relaxation": {"space_group": "Pa-3", "cell": {"a": 5.418}, "sites": [["Fe", "4a", 0, 0, 0], ["S", "8c", 0.3848, 0.3848, 0.3848]]}}, "values": {"volume_Å3_per_atom": 12.5, "density_g_per_cm3": 5.31, "band_gap_eV": 0.23, "least_direct_gap_eV": 0.3, "magnetic_order": "none"}, "measured": ["Measured at 295 K: a = 5.418 Å (Zuñiga-Puelles et al., Dalton Transactions, 2019; COD 7700358). The relaxed volume is 5.7% smaller. In the measured cell, the relaxed fractional coordinates put every atom within 0.03 Å of its measured place."], "notes_on_the_results": {"notes": ["Relaxed FeS₂: space group Pa-3, 12 atoms in the primitive cell, 12.50 Å³ per atom, 5.31 g/cm³", "Neighbours: Fe has 6 S at 2.21 Å [FeS₆ octahedron, angles 85 to 95°]. S has 1 S at 2.18 Å and 3 Fe at 2.21 Å. The shortest Fe–Fe distance is 3.76 Å.", "Elemental S couldn't be calculated in AM05, so there is no formation energy.", "Magnetism: no moments. No lower state came from starting with parallel or opposed spins.", "Band gap (AM05): 0.23 eV, indirect, from a point near k = (0.43, 0, 0) to Γ. The least direct gap is 0.30 eV, at Γ. Here k is in the reciprocal axes of the conventional cell."]}, "run_times": {"this_calculation": ["VASP, AM05 single point, 6 runs (12 atoms): from 25 s (54 k-points, light settings) to 78 s (128 k-points, spin-polarised, light settings) on 16 vCPUs, summing to 4.3 min.", "VASP, AM05 single point, 3 runs (24 atoms, spin-polarised, light settings): from 2.3 min (4×4×4 k-mesh) to 3.4 min (64 k-points) on 32 vCPUs, summing to 8.8 min.", "The learned potential PET-OMat, finite-difference Hessian to precondition DFT's relaxation (12 atoms): 9 s on 4 vCPUs (AMD EPYC).", "VASP, AM05 relaxation (12 atoms, 54 k-points, 3 steps): 79 s on 16 vCPUs (AMD EPYC).", "VASP, AM05 single point with band energies (12 atoms, 128 k-points, bands at 86 k-points): 2.9 min on 16 vCPUs (Intel Xeon).", "Together these used 7.0 vCPU-hours."]}}